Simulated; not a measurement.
{"formula": "Zn2SnSiN4", "space_group": "I-4", "property": "phonon spectrum", "method": {"name": "harmonic phonons by finite displacements in r²SCAN", "program": "The DFT code for the forces and phonopy 4.13 for the interpolation, with our own scripts for the force constants and sums", "known_error": "In our tests of r²SCAN on insulators without moments, the highest optical frequency at Γ, without any longitudinal shift, was typically 1.3% from the measured one (91 crystals) and the entropy at 298 K 1.2% (62), with nine in ten within about 6 and 4%, but one soft polar mode was 30% too low."}, "notes": ["The force constants are from frozen waves at 4 distinct wavevectors, on a superlattice that is at least 9 Å across.", "The LO–TO splitting is from Born charges and ε∞ found by perturbation theory with r²SCAN.", "The optical frequencies at Γ are without the shift of the longitudinal modes.", "On a superlattice under 10 Å across the displacements may be off by 5% or more, since it has few of the long waves on which they rest.", "The sums over the modes are given whether or not the crystal survives to each temperature, and leave out anharmonicity and thermal expansion.", "An instability between the calculated wavevectors could be missed, as could a weak one to a uniform strain.", "The Debye temperature is that of a Debye spectrum with the same mean frequency, and can lie far from the usual one, which rests on the sound waves.", "The dispersion's lines are in the reciprocal axes of the conventional cell, and run from Γ up to the wave that doubles the primitive cell. A point with * is interpolated, which is least sure for the lowest branches, and can make a real mode imaginary. At ζ = 0 the longitudinal modes have their shift for that direction. On a superlattice under 10 Å across, a low mode with * can be off by half or more, as one was in our test of HfVGe.", "Wavevectors q are in the reciprocal axes of the conventional cell.", "The values leave out spin–orbit coupling.", "The remaining notes are on the crystal's structure and ground state.", "The gap in r²SCAN is typically 20 to 30% too narrow, by our tests."], "structure": {"cell": {"a": 4.589, "c": 8.936}, "sites": [["Zn", "2a", 0, 0, 0], ["Zn", "2c", 0, 0.5, 0.25], ["Sn", "2b", 0, 0, 0.5], ["Si", "2d", 0, 0.5, 0.75], ["N", "8g", 0.2197, 0.2762, 0.8626]], "relaxed_in": "r²SCAN", "starting_structure": "a calculated one from the Open Quantum Materials Database"}, "values": {"has_imaginary_modes": false, "highest_frequency_cm-1": 882, "optical_frequencies_at_gamma_cm-1": [162, 162, 166, 186, 211, 211, 331, 331, 388, 480, 480, 536, 549, 600, 608, 608, 657, 782, 782, 787, 798], "highest_longitudinal_frequency_at_gamma_cm-1": 882, "frequencies_at_zone_boundary_cm-1": {"q = (1/2, 1/2, 0)": [106, 110, 117, 141, 143, 163, 180, 200, 239, 342, 370, 402, 465, 478, 484, 541, 559, 611, 648, 682, 785, 795, 811, 816], "q = (1/2, 0, 1/2)": [113, 133, 138, 144, 161, 175, 197, 202, 219, 335, 346, 390, 454, 495, 515, 548, 585, 619, 642, 680, 779, 799, 817, 836], "q = (0, 0, 1)": [119, 119, 141, 141, 146, 164, 193, 193, 200, 360, 360, 366, 467, 467, 538, 556, 616, 616, 621, 655, 784, 784, 820, 867]}, "dispersion_cm-1": {"(ζ, 0, 0)": {"ζ = 0": [0, 0, 0, 162, 162, 166, 186, 211, 212, 331, 368, 388, 480, 486, 536, 549, 600, 608, 657, 664, 782, 787, 798, 864], "ζ = 1/4*": [76, 82, 112, 148, 160, 174, 181, 203, 214, 330, 362, 390, 468, 486, 540, 543, 591, 610, 651, 675, 781, 794, 800, 855], "ζ = 1/2*": [117, 130, 134, 142, 172, 181, 191, 200, 210, 335, 350, 388, 452, 498, 515, 547, 587, 617, 641, 683, 780, 800, 815, 835], "ζ = 3/4*": [117, 129, 141, 150, 154, 173, 179, 194, 223, 351, 355, 371, 460, 481, 522, 555, 592, 619, 636, 670, 783, 799, 815, 848], "ζ = 1": [119, 119, 141, 141, 146, 164, 193, 193, 200, 360, 360, 366, 467, 467, 538, 556, 616, 616, 621, 655, 784, 784, 820, 867]}, "(ζ, ζ, 0)": {"ζ = 0": [0, 0, 0, 162, 162, 166, 186, 211, 212, 331, 368, 388, 480, 486, 536, 549, 600, 608, 657, 664, 782, 787, 798, 864], "ζ = 1/8*": [44, 62, 88, 151, 166, 170, 181, 202, 219, 338, 356, 389, 475, 483, 541, 546, 593, 608, 656, 669, 785, 786, 798, 860], "ζ = 1/4*": [80, 113, 135, 154, 159, 166, 181, 184, 226, 336, 353, 394, 464, 480, 530, 549, 578, 609, 654, 678, 783, 791, 800, 848], "ζ = 3/8*": [102, 116, 133, 140, 152, 168, 174, 200, 232, 335, 366, 401, 458, 476, 506, 548, 562, 610, 651, 681, 783, 794, 804, 830], "ζ = 1/2": [106, 110, 117, 141, 143, 163, 180, 200, 239, 342, 370, 402, 465, 478, 484, 541, 559, 611, 648, 682, 785, 795, 811, 816]}, "(0, 0, ζ)": {"ζ = 0": [0, 0, 0, 162, 162, 166, 188, 211, 211, 331, 331, 426, 480, 480, 549, 585, 600, 608, 608, 657, 782, 782, 798, 882], "ζ = 1/4*": [42, 42, 63, 160, 160, 164, 188, 208, 208, 335, 335, 418, 478, 478, 548, 578, 606, 609, 609, 657, 783, 783, 801, 880], "ζ = 1/2*": [79, 79, 118, 154, 154, 157, 188, 202, 202, 346, 346, 398, 474, 474, 545, 567, 612, 612, 613, 656, 783, 783, 809, 875], "ζ = 3/4*": [107, 107, 146, 146, 149, 155, 193, 196, 196, 356, 356, 376, 469, 469, 540, 559, 615, 615, 619, 655, 784, 784, 817, 870], "ζ = 1": [119, 119, 141, 141, 146, 164, 193, 193, 200, 360, 360, 366, 467, 467, 538, 556, 616, 616, 621, 655, 784, 784, 820, 867]}}, "density_of_states": {"bin_width_cm-1": 50, "percent_of_modes": [0, 2, 14, 16, 5, 0, 5, 8, 1, 9, 6, 6, 7, 6, 0, 8, 8, 1]}, "mean_frequency_cm-1": 428, "mean_frequency_by_element_cm-1": {"Zn": 183, "Sn": 195, "Si": 510, "N": 587}, "debye_temperature_of_the_mean_frequency_K": 820, "widest_gap_cm-1": 95, "branch_groups": [{"branches": 9, "range_cm-1": [0, 247], "kinetic_energy_percent": {"Zn": 61, "Sn": 29}}, {"branches": 3, "range_cm-1": [329, 426], "kinetic_energy_percent": {"N": 42, "Si": 42, "Zn": 10}}, {"branches": 8, "range_cm-1": [449, 684], "kinetic_energy_percent": {"N": 88}}, {"branches": 4, "range_cm-1": [779, 882], "kinetic_energy_percent": {"N": 78, "Si": 21}}], "zero_point_energy_meV_per_atom": 79.5, "vibrational_free_energy_meV_per_atom": {"50 K": 79, "100 K": 78, "200 K": 71, "298 K": 56, "600 K": -20, "1000 K": -175}, "vibrational_entropy_J_per_K_mol_atoms": {"50 K": 0.9, "100 K": 4.0, "200 K": 10.8, "298 K": 16.9, "600 K": 31.0, "1000 K": 42.8}, "isochoric_heat_capacity_J_per_K_mol_atoms": {"50 K": 2.4, "100 K": 6.9, "200 K": 13.1, "298 K": 17.3, "600 K": 22.4, "1000 K": 23.9}, "isochoric_specific_heat_at_298_K_J_per_g_K": 0.415, "mean_on_site_force_constant_N_per_m": {"Zn": 154, "Sn": 389, "Si": 510, "N": 310}, "rms_displacement_along_one_axis_at_298_K_Å": {"Zn": 0.071, "Sn": 0.058, "Si": 0.055, "N": 0.065}, "rms_displacement_along_one_axis_at_0_K_Å": {"Zn": 0.04, "Sn": 0.031, "Si": 0.039, "N": 0.05}, "rms_displacement_by_axis_at_298_K_Å": {"Zn": {"c": 0.073, "perpendicular to c": 0.07}, "Sn": {"c": 0.057, "perpendicular to c": 0.059}, "Si": {"c": 0.054, "perpendicular to c": 0.056}, "N": {"c": 0.065, "perpendicular to c": 0.065}}}, "ground_state": {"method": "r²SCAN", "program": "dft", "energy_above_hull_meV_per_atom": 26, "magnetic_order": "none"}, "notes_on_the_results": {"notes": ["The zone's boundary is listed only where a wave doubles the cell. The softest mode there has 59% of its kinetic energy on Sn and 33% on Zn, and moves the atoms mostly perpendicular to c. Sn moves furthest."]}, "run_times": {"this_property": ["r²SCAN single point, 15 runs (8 atoms, 256 k-points): 10 to 17 s each on 4 vCPUs (AMD EPYC), summing to 3.6 min.", "r²SCAN single point, 44 runs (16 atoms, 128 k-points): 10 to 16 s each on 16 vCPUs (AMD EPYC), summing to 8.6 min.", "r²SCAN DFPT permittivity and Born charges with their ground state (8 atoms, 144 k-points, further k-points of its own for the field's response): 16 s on 16 vCPUs (AMD EPYC).", "phonopy, phonon spectrum and thermal properties from given force constants (8 atoms): 4 s on 4 vCPUs (AMD EPYC).", "phonopy, phonon density of states from given force constants (8 atoms): 3 s on 4 vCPUs (AMD EPYC).", "phonopy, phonon dispersion from given force constants (8 atoms): 2 s on 4 vCPUs (AMD EPYC).", "Together these used 2.6 vCPU-hours."]}}